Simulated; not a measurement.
{"formula": "Sr4Rh2HfO9", "space_group": "P321", "property": "band gap", "method": {"name": "HSE06, without phonons or spin–orbit coupling, but for the values that name the coupling", "program": "dft", "known_error": "In our tests on 13 compounds of Ru, Rh or Os without moments, to which it gave under 2.3 eV, HSE06's gap was always wider than the measured one, by 0.35 eV on average."}, "notes": ["If this gap lies between the filled and the empty d levels of Rh, excitations within that shell can absorb light far below it.", "The change that spin–orbit coupling makes to the gap is from HSE06 made self-consistent with it."], "structure": {"cell": {"a": 9.681, "c": 8.161}, "sites": [["Sr", "3e", 0.3694, 0, 0], ["Sr", "3f", 0.3219, 0, 0.5], ["Sr", "6g", 0.0363, 0.7006, 0.7476], ["Rh", "2c", 0, 0, 0.3333], ["Rh", "2d", "1/3", "2/3", 0.5694], ["Rh", "2d", "1/3", "2/3", 0.9029], ["Hf", "1a", 0, 0, 0], ["Hf", "2d", "1/3", "2/3", 0.2389], ["O", "3f", 0.8428, 0, 0.5], ["O", "6g", 0.0036, 0.1646, 0.1717], ["O", "6g", 0.1609, 0.5153, 0.7363], ["O", "6g", 0.179, 0.6836, 0.0641], ["O", "6g", 0.188, 0.6937, 0.4086]], "relaxed_in": "r²SCAN", "starting_structure": "a guess, made by putting other elements into another crystal's structure, and relaxing or resizing it with learned potentials"}, "values": {"band_gap_eV": 3.85, "gap_type": "indirect", "valence_top_at": "Γ", "conduction_bottom_at": "L", "least_direct_gap_eV": 3.91, "least_direct_gap_at": "L", "band_gap_with_spin_orbit_eV": 3.84, "gap_type_with_spin_orbit": "direct, or nearly so", "least_direct_gap_with_spin_orbit_eV": 3.84}, "ground_state": {"method": "r²SCAN", "program": "dft", "energy_above_hull_meV_per_atom": 0, "band_gap_eV": 2.36, "band_gap_with_spin_orbit_eV": 2.33, "magnetic_order": "none"}, "run_times": {"this_property": ["HSE06 single point with band energies, 2 runs (48 atoms): 48 s (9 k-points, bands at 2 k-points) and 76 s (18 k-points, bands at 3 k-points) on 32 vCPUs (AMD EPYC).", "HSE06+SOC single point with band energies (48 atoms, 9 k-points, bands at 2 k-points): 7.4 min on 32 vCPUs (AMD EPYC).", "Together these used 5.0 vCPU-hours."]}}